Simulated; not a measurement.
{"formula": "PdCuSi", "space_group": "P4/nmm", "property": "relaxed structure and formation energy", "method": {"name": "r²SCAN", "program": "dft", "known_error": "On alloys and other crystals with few anions or none in our tests, it missed measured formation enthalpies by 0.05 eV per atom and volumes by 1.5% on average. Its competing phases and elements may have used any of our builds. Put on one zero, their energies agreed within 0.13 meV per atom in nine of ten, but about one magnetic run in fifty ended in another state."}, "notes": ["A learned potential took the relaxation's first steps, and DFT finished it. No distortion of lower symmetry was looked for, except any that an order of spins or orbitals brings, so the crystal may be unstable against one.", "The hull is built from a list of measured and predicted phases of these elements, in the same method. Most of those were relaxed by a learned potential and then loosely by DFT, which in a few left the potential's cell as it was.", "In our tests the cohesive energies of 22 transition metals missed by 0.4 eV per atom on average, and a compound carries its elements' errors in proportion.", "The states at the Fermi level are averaged over about 0.1 eV.", "The formation energy is relative to fcc Pd (ferromagnetic in r²SCAN, unlike the real metal; the moments lower that metal by about 10 meV per Pd atom), fcc Cu and diamond Si.", "Our list of phases has no other structure of this formula, so none was compared."], "values": {"formation_energy_eV_per_atom": -0.272, "energy_above_hull_meV_per_atom": 103, "cohesive_energy_eV_per_atom": 4.49, "band_gap_eV": 0.0, "states_at_fermi_level_per_eV_per_atom": 0.35, "unenhanced_sommerfeld_coefficient_mJ_per_K2_per_mol_of_atoms": 0.81, "density_g_per_cm3": 8.22, "volume_Å3_per_atom": 13.34, "magnetic_order": "none", "dimensions_of_bonding": 3, "is_polar": false, "nearest_neighbours_Å": {"Pd–Si": 2.38, "Cu–Si": 2.43}, "neighbours": {"Pd": "5 Si (1 at 2.38 and 4 at 2.59 Å), 4 Cu at 2.89 Å and 4 Pd at 3.07 Å", "Cu": "4 Si at 2.43 Å, 4 Cu at 2.52 Å and 4 Pd at 2.89 Å [cuboctahedron]", "Si": "5 Pd (1 at 2.38 and 4 at 2.59 Å) and 4 Cu at 2.43 Å"}, "shortest_distances_of_other_pairs_Å": {"Si–Si": 3.56}, "lowest_mixture_of_other_formulas": [{"formula": "Pd2Si", "space_group": "P-62m", "share_of_atoms": 0.5, "formation_energy_eV_per_atom": -0.683, "structure_is_from": "the Materials Project"}, {"formula": "Cu4Si", "space_group": "P2_13", "share_of_atoms": 0.417, "formation_energy_eV_per_atom": -0.081, "structure_is_from": "our own calculations"}, {"formula": "Si", "share_of_atoms": 0.083}], "energy_above_that_mixture_meV_per_atom": 103}, "structure": {"origin_choice": 2, "cell": {"a": 3.558, "c": 6.322}, "sites": [["Pd", "2c", 0.25, 0.25, 0.3607], ["Cu", "2a", 0.75, 0.25, 0], ["Si", "2c", 0.25, 0.25, 0.7378]], "relaxed_in": "r²SCAN", "before_relaxation": {"source": "a calculated one from the Alexandria database", "space_group": "P4/nmm", "origin_choice": 2, "cell": {"a": 3.597, "c": 6.369}, "sites": [["Pd", "2c", 0.25, 0.25, 0.3597], ["Cu", "2a", 0.75, 0.25, 0], ["Si", "2c", 0.25, 0.25, 0.7372]]}}, "notes_on_the_results": {"notes": ["No lower state came from starting with parallel spins."]}, "run_times": {"relaxation_and_ground_state": ["The learned potential PET-MAD, first guess at the structure, which DFT may not use (6 atoms): 13 s on 4 vCPUs (AMD EPYC).", "r²SCAN single point, 5 runs (6 atoms): from 6 s (384 k-points, light settings) to 20 s (384 k-points, spin-polarised, light settings) on 4 vCPUs (Intel Xeon), summing to 62 s.", "r²SCAN relaxation (6 atoms, 486 k-points, 5 steps): 11 s on 4 vCPUs (Intel Xeon).", "r²SCAN relaxation (6 atoms, 1,152 k-points, 6 steps): 5 s on 16 vCPUs (AMD EPYC).", "r²SCAN single point with band energies (6 atoms, 512 k-points, bands at 242 k-points): 16 s on 4 vCPUs (Intel Xeon).", "Together these used 8.1 vCPU-minutes."]}}